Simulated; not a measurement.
{"formula": "C9H14ClNO4", "space_group": "P-1", "property": "refractive index and optical absorption", "method": {"name": "r²SCAN+rVV10 by independent particles, moved to HSE06's gap, without excitons, local fields, phonons or spin–orbit coupling", "program": "dft", "known_error": "In our tests on three crystals of molecules or rare-gas atoms the refractive index was 6 to 9% too high, partly because their relaxed cells are denser than the measured ones."}, "notes": ["Local fields, which are strong in a molecule or a molecular ion, would lower the index most along its bonds, and can halve the birefringence, though they hardly changed a carbonate's.", "The onsets rest on HSE06's gap, which is too narrow in such crystals, and leave out excitons, which lower a real edge and so take back much of that error, or reverse it. In our two tests, that gap lay 0.3 and 0.4 eV above the measured edge of absorption.", "Coordinates of k are in the reciprocal axes of the conventional cell.", "The remaining notes are on the crystal's structure and ground state.", "In a crystal of molecules, the gap in r²SCAN+rVV10 was typically 35 to 45% narrower than by G₀W₀ in our tests."], "values": {"refractive_index_at_long_wavelengths": 1.69, "electronic_permittivity": 2.84, "refractive_index_at_589_nm": 1.72, "refractive_index_at_589_nm_by_polarisation": {"at 26° from a": 1.57, "at 22° from b": 1.78, "at 24° from c": 1.79}, "birefringence_at_long_wavelengths": 0.201, "birefringence_at_589_nm": 0.226, "abbe_number": 33, "onset_of_direct_absorption_at_1_per_μm_eV": 5.54, "onset_above_band_gap_eV": 0.11, "onset_of_direct_absorption_at_10_per_μm_eV": 5.54, "direct_absorption_at_589_nm_per_μm": 0, "efficiency_of_an_ideal_solar_cell_0.5_μm_thick_by_direct_absorption_percent": 0.0}, "structure": {"cell": {"a": 7.044, "b": 8.353, "c": 8.94, "alpha": 89.18, "beta": 75.88, "gamma": 86.26}, "sites": [["C", "2i", 0.1901, 0.022, 0.2446], ["C", "2i", 0.2189, 0.1385, 0.3619], ["C", "2i", 0.2185, 0.3028, 0.3323], ["C", "2i", 0.2516, 0.0873, 0.5029], ["C", "2i", 0.2499, 0.4159, 0.4352], ["C", "2i", 0.2479, 0.5921, 0.4], ["C", "2i", 0.2829, 0.1953, 0.6108], ["C", "2i", 0.2815, 0.3584, 0.5749], ["C", "2i", 0.3154, 0.1363, 0.7623], ["H", "2i", 0.0487, 0.0455, 0.2157], ["H", "2i", 0.0621, 0.3098, 0.164], ["H", "2i", 0.1054, 0.6386, 0.3839], ["H", "2i", 0.176, 0.14, 0.8499], ["H", "2i", 0.1946, 0.8997, 0.2877], ["H", "2i", 0.1688, 0.4783, 0.1731], ["H", "2i", 0.2546, 0.9598, 0.5285], ["H", "2i", 0.2789, 0.6581, 0.4946], ["H", "2i", 0.3068, 0.4436, 0.6571], ["H", "2i", 0.3046, 0.0271, 0.1376], ["H", "2i", 0.3063, 0.3189, 0.0951], ["H", "2i", 0.3767, 0.0127, 0.7537], ["H", "2i", 0.3585, 0.6178, 0.2951], ["H", "2i", 0.413, 0.211, 0.804], ["O", "2i", 0.119, 0.6686, 0.0637], ["O", "2i", 0.2026, 0.7378, 0.7996], ["O", "2i", 0.3727, 0.5172, 0.8901], ["O", "2i", 0.4226, 0.782, 0.9555], ["N", "2i", 0.1872, 0.3556, 0.1825], ["Cl", "2i", 0.2807, 0.6762, 0.927]], "relaxed_in": "r²SCAN+rVV10", "starting_structure": "a measured one from the Crystallography Open Database"}, "ground_state": {"method": "r²SCAN+rVV10", "program": "dft", "energy_above_hull_meV_per_atom": 435, "magnetic_order": "none"}, "notes_on_the_results": {"notes": ["Every transition is moved up by 0.78 eV, which makes the least direct gap 5.54 eV, as in HSE06. The band gap in HSE06 is 5.44 eV, and without phonons nothing is absorbed between the two.", "The transition across r²SCAN+rVV10's least direct gap, at a point near k = (0.3, 0.5, 0.12), is weak: its Kane energy 2|p|²/m is 0.90 eV, as a mean over polarisations. The first transition at that point whose mean Kane energy is 1 eV or more lies 0.06 eV higher. But absorption is strong just above that gap, so the transition across the least direct gap doesn't describe the edge.", "Some polarisation reaches 1 per μm at 5.54 eV, and at 5.67 eV all of them do, a spread of 0.13 eV. The first polarisation lies at 14° from b and the last nearly perpendicular to the bc plane, 84° apart.", "Up to 13 eV, the mean ε₂, smoothed by 0.1 eV, has peaks of 6.5 at 5.9 eV, 0.50 at 8.2 eV and 2.6 at 9.4 eV.", "The remaining notes are on the crystal's structure and ground state.", "Its volume ends 7% smaller than in the measured structure from which it began. The calculation leaves out thermal and zero-point expansion."]}, "run_times": {"this_property": ["HSE06 single point with band energies (58 atoms, 12 k-points, bands at 8 k-points): 91 s on 16 vCPUs (Intel Xeon).", "r²SCAN+rVV10 single point with independent-particle optics (58 atoms, 36 k-points, 217 bands, k·p interpolation between the k-points): 58 s on 16 vCPUs (Intel Xeon).", "r²SCAN+rVV10 single point with independent-particle optics (58 atoms, 36 k-points, 1 k-point for the optics, 90 empty bands): 46 s on 16 vCPUs (Intel Xeon).", "Together these used 52 vCPU-minutes."]}}